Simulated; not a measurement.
{"formula": "NiPdPtGa", "space_group": "F-43m", "property": "plasma frequency and Fermi velocity", "method": {"name": "r²SCAN", "program": "The DFT code and BoltzTraP2 26.3.1", "known_error": "In our tests on 28 metals, its plasma frequencies missed the measured ones by 13% in the median and were mostly too high, most of all in the magnets Fe and FeSn, at 1.7 and 2.6 times the measured."}, "notes": ["BoltzTraP2 interpolated the bands from 213 irreducible k-points. The sums over the Fermi surface are at 300 K, without spin–orbit coupling, averaged over magnetic domains. The plasma frequency is Drude's, unscreened. All electrons are taken to have one mean free path λ, which isn't calculated. Correlations that make electrons heavier are left out.", "These are the figures of the magnetic order that is given, and can change much with that order."], "caution": "The crystal's structure or ground state is in some doubt; see the notes after the results.", "structure": {"cell": {"a": 6.015}, "sites": [["Ni", "4a", 0, 0, 0], ["Pd", "4c", 0.25, 0.25, 0.25], ["Pt", "4d", 0.75, 0.75, 0.75], ["Ga", "4b", 0.5, 0.5, 0.5]], "relaxed_in": "r²SCAN", "starting_structure": "a calculated one from the Alexandria database"}, "values": {"plasma_frequency_eV": 3.91, "rms_fermi_velocity_1e5_m_per_s": 3.64, "resistivity_times_mean_free_path_1e-16_ohm_m2": 12.9}, "ground_state": {"method": "r²SCAN", "program": "dft", "energy_above_hull_meV_per_atom": 69, "magnetic_order": "antiferromagnetic"}, "notes_on_the_results": {"notes": ["On their own k-mesh, these sums have 0.60 states per eV and atom at the Fermi level.", "The remaining notes are on the crystal's structure and ground state.", "DFT often gives a metal weak moments that the real one lacks, so this one's may not be real."]}, "run_times": {"this_property": ["r²SCAN single point with band energies, 3 runs (8 atoms, 2,048 k-points, spin-polarised): from 27 s (bands at 98 k-points) to 66 s (bands at 320 k-points) on 16 vCPUs (Intel Xeon), summing to 2.5 min.", "BoltzTraP2, band interpolation and Boltzmann transport, 2 runs (8 atoms, 12 bands): 18 s (213 irreducible k-points) and 19 s (98 irreducible k-points) on 4 vCPUs (Intel Xeon).", "Together these used 42 vCPU-minutes."]}}